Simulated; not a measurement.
{"formula": "HfNiRhPt", "space_group": "Pmmm", "property": "magnetocrystalline anisotropy and orbital moments", "method": {"name": "r²SCAN with spin–orbit coupling, in the projected form, by second variation, summed by tetrahedra", "program": "dft", "known_error": "On 20 ferromagnetic metals in our tests, given their measured structures and orders, it had the measured easy direction for 16 and the anisotropy constant within a factor of two for 10, but another order can reverse its sign. r²SCAN has no unique form for spins that can tilt. On 60 random magnets with small cells, in the DFT code but with smearing, older PAW data and coarser k-meshes, the spin–orbit part in its multicollinear form, which we trust less, differed from the projected form's by a median of 21%, and had the other sign for 6. In the projected form, second variation came within 10% of self-consistent runs for 56 of the 58 of those that had both."}, "notes": ["The anisotropy is for 0 K, and includes the dipolar energy. We haven't tested the orbital moments against measurements.", "The remaining notes are on the crystal's structure and ground state.", "r²SCAN can give a metal moments that are too large, or that the real one lacks, and can choose the wrong order."], "caution": "Some of these results are doubtful; see the notes after them.", "values": {"anisotropy_constant_MJ_per_m3": 0.31, "anisotropy_energy_meV_per_magnetic_atom": 0.11, "easy_axis": "c", "hard_axis": "a", "direction_is_clear_of_the_k_point_error": true, "spin_magnetisation_T": 0.13, "orbital_moments_μB": {"spins along c": {"Hf": -0.004, "Ni": 0.01, "Rh": 0.015, "Pt": 0.037}, "spins along b": {"Hf": -0.005, "Ni": 0.034, "Rh": 0.018, "Pt": 0.022}}}, "structure": {"cell": {"a": 3.793, "b": 3.856, "c": 4.007}, "sites": [["Hf", "1a", 0, 0, 0], ["Ni", "1g", 0, 0.5, 0.5], ["Rh", "1f", 0.5, 0.5, 0], ["Pt", "1d", 0.5, 0, 0.5]], "relaxed_in": "r²SCAN", "starting_structure": "a calculated one from the Alexandria database"}, "ground_state": {"method": "r²SCAN", "program": "dft", "energy_above_hull_meV_per_atom": 0, "magnetic_order": "ferromagnetic"}, "notes_on_the_results": {"notes": ["Spin–orbit coupling is added to the collinear state by second variation. In r²SCAN the spin moments within atomic spheres are Hf −0.06, Ni 0.54, Rh 0.21, Pt 0.10 μB.", "The easiest direction is c. Spins along b cost 0.113 meV per magnetic atom more, and along a, the hardest, 0.269. The barrier between the first two is K = 0.308 MJ/m³, to within about 0.088 from the k-points and how they are summed.", "In meV per magnetic atom, the energy along b less that along c is made of +0.108 from spin–orbit coupling in second variation with smearing, +0.004 from removing the smearing and +0.001 from the dipolar fields between the atoms (without a sample's shape). Half the change in each element's spin–orbit energy is Hf −0.072, Ni −0.170, Rh +0.073, Pt +0.242. That splits what two elements cause together equally between them, and would add up to the first part if second order were exact.", "Orbital moments are means over a site's atoms, projected on orthogonalised (Löwdin) atomic orbitals, in second variation, and positive where parallel to the atom's spin.", "The anisotropy field 2|K|/M would be 6.0 T and the hardness 4.83, but no field, magnetic hardness or energy product is given as a value where μ₀M is under 0.2 T.", "The elements' parts nearly cancel, so second variation may be far off a self-consistent result.", "The dipolar part is summed over the spin density of the run without spin–orbit coupling. It leaves out each atom's field on itself, taking an atom to be all the points that lie nearest to it.", "In its projected form, r²SCAN sees the spin density only along the direction that is being tested, so a tilt of the spins away from that direction has no exchange field.", "The finest k-mesh has 18,522 points. The directions' energies are summed on it by tetrahedra, which have no smearing but converge more slowly with the k-mesh. The density, the spin and orbital moments and the elements' shares have a Gaussian smearing of 0.1 eV. The PAW data and the cutoff, of 627 eV, are the defaults of the DFT code."]}, "run_times": {"this_property": ["r²SCAN single point (4 atoms, 686 k-points, spin-polarised): 18 s on 4 vCPUs (Intel Xeon).", "NumPy and SciPy, dipolar sum over the spin density: 1 s on 4 vCPUs (Intel Xeon).", "r²SCAN single point with force-theorem magnetic anisotropy, continued from the converged state, 2 runs (4 atoms, 686 k-points, spin-polarised): 2.4 min (5,488-point k-mesh for the non-self-consistent bands) and 6.6 min (18,522-point k-mesh for the non-self-consistent bands) on 4 vCPUs (Intel Xeon).", "Together these used 37 vCPU-minutes."]}}